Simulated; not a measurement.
{"formula": "MgZnGa2", "space_group": "Cmcm", "property": "Bader charges", "method": {"name": "r²SCAN, with Bader's analysis of the density", "program": "our DFT code", "known_error": "In our tests on over 100 crystals, our DFT code's and VASP's mean charges of an element differed by 0.01 e in the median, and by about 0.3 e at most, in perchlorates, where our DFT code's match a calculation with all the electrons."}, "notes": ["A Bader charge is not an oxidation state: in a salt it's usually smaller, and in an alloy it also counts how the atoms share the space.", "Our own script averages the atoms' charges, and gives any maximum of the density on a bond between two like atoms of a non-metal or metalloid to those atoms.", "Electrons between the atoms, as in an electride, count as an atom's unless the density has a maximum there."], "structure": {"cell": {"a": 4.14, "b": 10.229, "c": 6.619}, "sites": [["Mg", "4c", 0, 0.0661, 0.25], ["Zn", "4c", 0, 0.7816, 0.25], ["Ga", "8f", 0, 0.3761, 0.0512]], "relaxed_in": "r²SCAN", "starting_structure": "a calculated one from the Alexandria database"}, "values": {"mean_charges_e": {"Mg": 1.56, "Zn": -0.37, "Ga": -0.59}, "mean_basin_volumes_Å3": {"Mg": 7.1, "Zn": 18.3, "Ga": 22.4}}, "ground_state": {"method": "r²SCAN", "program": "our DFT code", "energy_above_hull_meV_per_atom": 56, "magnetic_order": "none"}, "notes_on_the_results": {"notes": ["The remaining notes are on the crystal's structure and ground state.", "Another structure of this formula, one from Alexandria in space group Pnma, lies 20 meV per atom below the crystal."]}, "run_times": {"this_property": ["Our DFT code, r²SCAN single point with Bader charges (8 atoms, 600 k-points): 35 s on 4 vCPUs (Intel Xeon)."]}}